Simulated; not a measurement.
{"formula": "MgCu6Al8", "space_group": "R-3", "property": "Bader charges", "method": {"name": "r²SCAN, with Bader's analysis of the density", "program": "our DFT code", "known_error": "In our tests on over 100 crystals, our DFT code's and VASP's mean charges of an element differed by 0.01 e in the median, and by about 0.3 e at most, in perchlorates, where our DFT code's match a calculation with all the electrons."}, "notes": ["Sites are numbered by element in the order of the structure's list, and are given only where an element's atoms differ by 0.05 e or more.", "A Bader charge is not an oxidation state: in a salt it's usually smaller, and in an alloy it also counts how the atoms share the space.", "Our own script averages the atoms' charges, and gives any maximum of the density on a bond between two like atoms of a non-metal or metalloid to those atoms.", "Electrons between the atoms, as in an electride, count as an atom's unless the density has a maximum there."], "structure": {"cell": {"a": 7.213, "c": 14.791}, "sites": [["Mg", "3a", 0, 0, 0], ["Cu", "18f", 0.0001, 0.3406, 0.9489], ["Al", "6c", 0, 0, 0.3343], ["Al", "18f", 0.0007, 0.6651, 0.8819]], "relaxed_in": "r²SCAN", "starting_structure": "a calculated one from the Alexandria database"}, "values": {"mean_charges_e": {"Mg": 1.58, "Cu": -2.12, "Al": 1.39}, "charges_of_unlike_sites_e": {"Al1": 1.49, "Al2": 1.36}, "mean_basin_volumes_Å3": {"Mg": 5.6, "Cu": 22.7, "Al": 10.0}}, "ground_state": {"method": "r²SCAN", "program": "our DFT code", "energy_above_hull_meV_per_atom": 35, "magnetic_order": "none"}, "run_times": {"this_property": ["Our DFT code, r²SCAN single point with Bader charges (15 atoms, 500 k-points): 28 s on 16 vCPUs (Intel Xeon)."]}}